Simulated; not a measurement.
{"formula": "Sr4Hf3O10", "space_group": "I4/mmm", "property": "spin–orbit splittings at the band edges", "method": {"name": "r²SCAN with spin–orbit coupling", "program": "dft", "known_error": "In our tests on 11 semiconductors with no atom heavier than tellurium, r²SCAN's split-off energies were typically 5% under the measured ones (in Carrier and Wei, arXiv:cond-mat/0403409), while its gaps are usually too narrow, and its spin splittings have had only one test against measurement (Sakano et al., arXiv:1205.3005)."}, "notes": ["The bands, and so the gap, were made self-consistent with spin–orbit coupling, with no atom moved.", "The crystal has an inversion, which with time reversal keeps every level twofold, so no band's spins are split.", "Coordinates of k are in the reciprocal axes of the conventional cell.", "The remaining notes are on the crystal's structure and ground state.", "The gap in r²SCAN is typically 20 to 30% too narrow, by our tests."], "caution": "The crystal's structure or ground state is in some doubt; see the notes after the results.", "structure": {"cell": {"a": 4.112, "c": 29.123}, "sites": [["Sr", "4e", 0, 0, 0.2957], ["Sr", "4e", 0, 0, 0.4303], ["Hf", "2a", 0, 0, 0], ["Hf", "4e", 0, 0, 0.1424], ["O", "4c", 0, 0.5, 0], ["O", "4e", 0, 0, 0.0708], ["O", "4e", 0, 0, 0.2132], ["O", "8g", 0, 0.5, 0.1409]], "relaxed_in": "r²SCAN", "starting_structure": "a calculated one from the Materials Cloud three-dimensional crystals database, as copied in the data set Massive Atomic Diversity"}, "values": {"r²SCAN_gap_without_the_coupling_eV": 4.3, "r²SCAN_gap_with_the_coupling_eV": 4.27, "valence_top_at": "zone-boundary point k = (0.5, 0.5, 0)", "conduction_bottom_at": "Γ", "valence_spin_splitting_meV": 0, "valence_spin_splitting_coefficient_α_eV_Å": 0, "conduction_spin_splitting_meV": 0, "conduction_spin_splitting_coefficient_α_eV_Å": 0}, "ground_state": {"method": "r²SCAN", "program": "dft", "energy_above_hull_meV_per_atom": 30, "magnetic_order": "none"}, "notes_on_the_results": {"notes": ["Without the coupling, neither edge is a threefold level that lies clear of the other bands, so no split-off energy is given.", "The remaining notes are on the crystal's structure and ground state.", "Another structure of this formula, one from the Materials Project in space group Cmce, lies 20 meV per atom below the crystal."]}, "run_times": {"this_property": ["r²SCAN+SOC single point with band energies (17 atoms, 49 k-points, with a search for the band edges): 3.3 min on 16 vCPUs (AMD EPYC)."]}}